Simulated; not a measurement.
{"formula": "MnSn2Cl6", "space_group": "P4_2/mnm", "property": "effective masses", "method": {"name": "r²SCAN+U+rVV10 without spin–orbit coupling or phonons, as the bare bands' conductivity masses, averaged over each edge's carriers at 300 K", "program": "The DFT code and BoltzTraP2 26.3.1", "known_error": "We have no test on magnets, whose masses depend strongly on the functional and the U."}, "notes": ["A carrier's mass is the harmonic mean over directions.", "The distance to the next band is the least at one k-point, among the states within 0.1 eV of the edge.", "The masses are averaged over magnetic domains.", "Spin–orbit coupling on its heavy atoms can change the masses markedly.", "The moments are held in their order, which a real crystal may have lost at 300 K. Another order, even of nearly the same energy, can halve or double a heavy mass.", "These masses can depend strongly on the U, and with the same U two codes differed by a quarter in one of our tests. Real carriers in such a crystal may hop as small polarons, which are left out.", "The remaining notes are on the crystal's structure and ground state.", "In our tests on five chlorides and bromides, the gap in r²SCAN with a U was up to 1.5 eV too narrow.", "r²SCAN+U+rVV10 can choose the wrong magnetic order, or give one to a crystal that really has none."], "values": {"electron_mass_mₑ": 1.2, "electron_masses_by_direction_mₑ": {"in the ab plane": 1.3, "along c": 1.1}, "electron_density_of_states_mass_mₑ": 2.0, "effective_density_of_conduction_states_at_300_K_per_cm3": 7.1e+19, "distance_to_the_next_conduction_band_of_its_spin_eV": 0.01, "hole_mass_mₑ": 1.9, "hole_masses_by_direction_mₑ": {"in the ab plane": 3.3, "along c": 1.0}, "hole_density_of_states_mass_mₑ": 2.2, "effective_density_of_valence_states_at_300_K_per_cm3": 8.2e+19, "distance_to_the_next_valence_band_of_its_spin_eV": 0.06}, "structure": {"cell": {"a": 6.416, "c": 12.293}, "sites": [["Mn", "2a", 0, 0, 0], ["Sn", "4e", 0, 0, 0.3337], ["Cl", "4f", 0.2804, 0.2804, 0], ["Cl", "8j", 0.3105, 0.3105, 0.3473]], "relaxed_in": "r²SCAN+U+rVV10 (U = 1.7 eV on Mn)", "starting_structure": "a calculated one from the Alexandria database"}, "ground_state": {"method": "r²SCAN+U+rVV10", "program": "dft", "energy_above_hull_meV_per_atom": 69, "magnetic_order": "antiferromagnetic"}, "notes_on_the_results": {"notes": ["The magnetic cell is twice as large as the crystal's primitive cell. That folds the bands, so the next band can be the same one, brought from another wavevector."]}, "run_times": {"this_property": ["r²SCAN+U+rVV10 single point with band energies, 9 runs (36 atoms, 48 k-points, spin-polarised): from 46 s (bands at 1 k-point) to 12 min (bands at 160 k-points) on 16 vCPUs, summing to 52 min.", "BoltzTraP2, band interpolation and Boltzmann transport (36 atoms, 22 bands, 389 irreducible k-points): 9 s on 4 vCPUs (Intel Xeon).", "Together these used 14 vCPU-hours."]}}